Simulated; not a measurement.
{"formula": "Ag2Mn(BO3)2", "space_group": "R-3", "property": "orbital make-up of the electronic states", "method": {"name": "r²SCAN+U (U = 1.7 eV on Mn), with Löwdin's projections of the states", "program": "our DFT code", "known_error": "In our tests on eleven compounds of Cr to Ni, VASP's U, which acts on other orbitals than our DFT code's, gave the d states 1 to 9 points more of the valence edge, in one made the lowest empty state another band's, and moved the d states' centre up by up to 0.4 eV and the anion's p down by up to 0.6 in the five where those were compared, while another choice of orbitals often changes a share by 10 to 60% of itself."}, "notes": ["Our DFT code projects the states on free atoms' orbitals, made orthogonal by Löwdin's method, and our own script averages over energy, so counts and shares are approximate.", "A shell's centre is the mean energy of the middle 80% of its filled states, over all its element's atoms, and its marks are the means around their 10% and 90% points. Its count includes its share of the bonds, so a formally empty shell has one too.", "What a shell has below the lowest energy that is counted, as in the 2s bands of N, O and F, is left out, so its count can be short.", "Energies are from the valence-band top, and states are counted down to −12 eV. A shell may have gaps between its marks, so its centre is a mean and needn't be a level. Weight in a distant band can pull a mark far out, and the centre too.", "The U lowers the filled states of the shell that it acts on and raises the empty ones, so these figures depend on its size.", "The shares of the highest filled and the lowest empty state are means over any states that are degenerate with them. Those within 0.3 eV can differ, since a flatter band nearby can outweigh that state.", "The rest of the states lies in shells that aren't named, such as most elements' outer s, or in no orbital, as between the atoms. Most metals' empty p shells aren't projected on, so their neighbours' counts and shares take in part of that weight.", "The remaining notes are on the crystal's structure and ground state.", "In our tests on oxides, the gap in r²SCAN with a U missed measured ones by 0.5 eV on average, and was about as often too wide as too narrow.", "r²SCAN+U can choose the wrong magnetic order, or give one to a crystal that really has none."], "values": {"filled_shells": {"Ag 4d": {"electrons_per_atom": 9.9, "centre_eV": -1.66, "lower_mark_eV": -3.4, "upper_mark_eV": -0.3}, "Mn 3d": {"electrons_per_atom": 4.8, "centre_eV": -4.53, "lower_mark_eV": -6.9, "upper_mark_eV": -1.7}, "B 2p": {"electrons_per_atom": 1.0, "centre_eV": -5.34, "lower_mark_eV": -6.7, "upper_mark_eV": -2.3}, "O 2p": {"electrons_per_atom": 5.0, "centre_eV": -3.79, "lower_mark_eV": -6.9, "upper_mark_eV": -0.8}}, "shares_within_0.3_eV_of_the_valence_band_top_percent": {"Ag 4d": 52, "O 2p": 43, "Mn 3d": 2, "the rest": 3}, "shares_within_0.3_eV_of_the_conduction_band_bottom_percent": {"Mn 3d": 48, "O 2p": 38, "B 2p": 4, "Ag 4d": 2, "the rest": 8}, "shares_of_the_highest_filled_state_percent": {"O 2p": 53, "Ag 4d": 44, "the rest": 2}, "shares_of_the_lowest_empty_state_percent": {"Mn 3d": 46, "O 2p": 39, "B 2p": 5, "Ag 4d": 3, "the rest": 8}}, "structure": {"cell": {"a": 4.819, "c": 17.269}, "sites": [["Ag", "6c", 0, 0, 0.1908], ["Mn", "3a", 0, 0, 0], ["B", "6c", 0, 0, 0.3938], ["O", "18f", 0.0221, 0.4165, 0.2689]], "relaxed_in": "r²SCAN+U (U = 1.7 eV on Mn)", "starting_structure": "a calculated one from the Open Quantum Materials Database"}, "ground_state": {"method": "r²SCAN+U", "program": "our DFT code", "energy_above_hull_meV_per_atom": 45, "magnetic_order": "antiferromagnetic"}, "notes_on_the_results": {"notes": ["The remaining notes are on the crystal's structure and ground state.", "The crystal's relaxation began in space group P-1 with 11 atoms in the primitive cell, and ended within 0.03 Å of the higher symmetry of space group R-3."]}, "run_times": {"this_property": ["Our DFT code, r²SCAN+U single point with density of states (22 atoms, 108 k-points, 980-point k-mesh for the density of states, spin-polarised): 90 s on 16 vCPUs (AMD EPYC)."]}}